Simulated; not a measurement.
{"title": "Dissociative adsorption, on bare Ru(0001): SiH₂Cl₂ dissociates at its bond to Cl", "sort": "dissociative adsorption", "process": "Steps of this sort occur in chemical vapour and atomic layer deposition. These molecules and this surface are one of many combinations that were calculated for comparison, and need not be a working process.", "equation": "SiH₂Cl₂ → SiH₂Cl* + Cl*", "notation": "A star marks what is bound to the surface.", "surface": "bare Ru(0001)", "molecules": ["SiH₂Cl₂, dichlorosilane (DCS)"], "series": [{"series": "on several surfaces: SiH₂Cl₂ dissociates at its bond to Cl", "what_changes": "the surface", "here": "bare Ru(0001)"}, {"series": "on bare Ru(0001): a precursor of Si dissociates at its bond to Cl", "what_changes": "the rest of the precursor", "here": "SiH₂Cl₂"}, {"series": "on bare Ru(0001): SiH₂Cl₂ loses one Cl after another, the first as it arrives from the gas", "what_changes": "the number of ligands already lost", "here": 0}], "method": {"slab": "The slab was cut from the bulk crystal, with 4 atomic layers. The lowest 2 are held at the bulk's places. The cell has r²SCAN+rVV10's own lattice constants. For this record DFT relaxed all but the 32 held atoms of the slab's 64 (Ru₆₄), in a periodic cell of 10.79 by 10.79 Å at 120° (1.01 nm²) that is 25 Å high.", "dft": "Plane-wave PAW DFT in our DFT code, with a cutoff of 510 eV (around which the plane waves fade out), a 3×3 mesh of k-points shifted from Γ by 0.5 and 0.5 of a step, Gaussian smearing of 0.2 eV and a dipole correction. Each gas is one molecule in a box, at the same cutoff. Structures were converged on r²SCAN+rVV10's own forces, to 0.03 eV/Å unless a doubt says otherwise, by our optimiser, in which a learned potential only chooses the next point. Each energy is then a single point with a search for lower electronic states, magnetic ones included. The values in rev-vdW-DF2 and RPBE are such single points on r²SCAN+rVV10's structures, and not those methods' own minima or saddles. RPBE has no dispersion term, so can put a state that dispersion binds, as it does a large adsorbed molecule, far too high.", "search": "Paths were searched with the potential PET-MAD (PET-MAD-S 1.6, learned from r²SCAN without spin), with D3(BJ) added. From 8 choices of reacting atoms it relaxed 240 poses with the bonds half made, tried to climb from 41 of them to saddles, and drove the bonds from 78 other starts, and found 16 paths, repeats included. The choices were of these sorts: over one Ru atom; with the molecule's Si brought to a Ru atom bonded to nine Ru, and its Cl to a Ru atom bonded to nine Ru; with only the ligand brought to a Ru atom bonded to nine Ru. A second learned potential made 82 further searches for saddles and relaxed 200 poses of the adsorbed gas. 2 of the lowest paths were then tried in DFT. A path, or another reaction altogether, may exist.", "zero_point_terms": "They are harmonic, from the vibrations of 7 atoms at and around the reacting bonds, with all the others held. Each is for r²SCAN+rVV10's own states, and needn't suit a method whose value is between others.", "warnings": "The optimiser's points go through the program's interface for dynamics, which can warn of a trajectory's energy whenever the search jumps to an unrelated structure. A real change of electronic state at a given structure shows against its single point, and is then listed as a doubt."}, "known_errors": ["This sort of step missed our check against measurements. Against 10 barriers from the gas to the dissociation of H₂, CH₄ and NH₃ on elemental metals, derived from experiments, r²SCAN+rVV10 was off by 0.34 eV on average (55% of their mean size), and too low in 9. Of 24 differences over 0.3 eV between those cases, r²SCAN+rVV10 had the right sign in 24, and was off by 0.26 eV (35%) on average. Most of the references are for a rigid face, where ours relaxes. That of H₂ on Ru is on the way in from the gas, where ours is a later saddle. No precursor was checked.", "In 97 random steps of this kind, searched with one potential, a second search with twice the tries found a path more than 0.1 eV lower, or one with no barrier, in 16, where barriers averaged 0.9 eV. Three slower ones hadn't ended, and neither search can find a mechanism that wasn't among its routes.", "On our structures, mostly of non-metals, VASP's single points repeated 133 of r²SCAN+rVV10's barriers to 0.008 eV on average (1% of their mean size), and 159 reaction energies to 0.012 eV (1%). A finer k-mesh moved such values by under 0.01 eV on average (under 1%), and by 0.17 eV at most.", "Energies are electronic ones, extrapolated to no smearing, with no zero-point, thermal or entropy terms and no spin–orbit coupling. They hold for this slab and coverage, and the slab's size wasn't varied for this case."], "doubts": ["Some of these results are doubtful; see the notes after them."], "reacting_bonds": {"where_the_product's_search_began": "with the molecule's Si brought to a Ru atom bonded to nine Ru, and its Cl to a Ru atom bonded to nine Ru", "bonds_to_break": ["Si65–Cl69"], "pairs_that_the_search_drew_together": ["Si65–Ru51", "Cl69–Ru56"]}, "outcome": "No path for this step was found, so the barrier is unknown. One search ended thus: “It reacted in another way first.” The product is the lowest that a separate search with the potential found, relaxed by DFT.", "values": [{"quantity": "barrier", "definition": "No path was found.", "eV": null}, {"quantity": "reaction energy, with further reactions", "definition": "The energy of the surface after the step less that of the reactants apart. It's negative where the step releases energy. It isn't that of the equation as written, since other bonds have changed too (in the surface after the step, Ru51–H67, Ru52–Si65, Ru52–H66 and Ru63–Si65 formed, and Si65–H66 and Si65–H67 parted).", "eV": {"r²SCAN+rVV10": -4.0, "rev-vdW-DF2": -3.47, "RPBE": -2.27}, "agreement": "The slab's 2 methods with dispersion agree on the sign, and span 0.53 eV, or 13% of r²SCAN+rVV10's value. RPBE, without dispersion, has the same sign as r²SCAN+rVV10.", "zero_point_term_to_add_eV": {"r²SCAN+rVV10": -0.14}}], "states": {"about": "All of these are r²SCAN+rVV10's, unless a key names another method. An atom's number is its place in the cell, and a bonded neighbour is any atom within about 1.3 times the sum of the covalent radii, which at a saddle can be a mere contact. Energies count from the surface before the step, with any arriving gas far away. Stiff vibrations are the harmonic ones above 1300 cm⁻¹, of the atoms around the reacting bonds alone. Where a molecule has no bound empty level, its LUMO is a state of its box. A d band's centre is taken from 10 eV below the Fermi level to 5 eV above. The dipole is the whole cell's, and is positive where its positive end is on top.", "in_order": [{"state": "the surface before the step", "is": "a minimum", "bonded_neighbours_Å": {"Ru51": "9 Ru at 2.57 to 2.70", "Ru56": "9 Ru at 2.57 to 2.70"}, "bader_charges_e": {"Ru51": -0.06, "Ru56": -0.06}, "work_function_eV": 5.15, "d_band_centres_from_the_fermi_level_eV": {"Ru51": -1.65, "Ru56": -1.65}, "dipole_e_Å": 0.02}, {"state": "the arriving gas", "is": "a molecule of SiH₂Cl₂", "lengths_Å": {"Si65–Cl69": 2.04}, "stiff_vibrations_per_cm": [2266, 2280], "bonded_neighbours_Å": {"Si65": "H67 1.47, H66 1.47, Cl68 2.04, Cl69 2.04", "Cl69": "Si65 2.04"}, "bader_charges_e": {"Si65": 2.91, "Cl69": -0.78}, "homo_lumo_gap_eV": {"r²SCAN+rVV10": 7.38}}, {"state": "the surface after the step", "is": "a minimum", "energy_eV": -4.0, "lengths_Å": {"Si65–Cl69": 4.71, "Si65–Ru51": 2.34, "Cl69–Ru56": 2.47}, "stiff_vibrations_per_cm": [1893, 1896], "bonded_neighbours_Å": {"Ru51": "H67 1.64, Si65 2.34, 9 Ru at 2.61 to 2.86", "Ru56": "Cl69 2.47, 9 Ru at 2.56 to 2.74", "Si65": "Cl68 2.04, Ru63 2.33, Ru52 2.34, Ru51 2.34", "Cl69": "Ru56 2.47, Ru57 2.48, Ru60 2.48"}, "bader_charges_e": {"Ru51": -0.19, "Ru56": 0.12, "Si65": 1.51, "Cl69": -0.48, "sum over the atoms from the gas": -0.12}, "work_function_eV": 5.1, "dipole_e_Å": 0.03, "other_bonds_since_the_reactants": "Ru51–H67, Ru52–Si65, Ru52–H66, Ru57–Cl69, Ru60–Cl69 and Ru63–Si65 formed, and Si65–H66 and Si65–H67 parted"}]}, "structures": {"about": "Positions in Å of the reacting groups and the atoms that hold them, with the vacuum along +z. The slab is periodic in its plane, so two bonded atoms may be printed a cell apart. The minima and saddles are r²SCAN+rVV10's.", "the surface before the step": "Ru51 -1.35 5.45 12.30; Ru52 -2.70 7.79 12.30; Ru56 0.00 7.79 12.30; Ru57 1.35 10.12 12.30; Ru60 2.69 7.79 12.30; Ru63 -4.05 5.45 12.30", "the surface after the step": "Ru51 -1.27 5.41 12.39; Ru52 -2.70 7.88 12.39; Ru56 0.04 7.81 12.30; Ru57 1.35 10.13 12.32; Ru60 2.70 7.78 12.32; Ru63 -4.12 5.41 12.36; Si65 -2.72 6.22 14.03; H66 -2.56 8.31 13.97; H67 -0.86 5.32 13.97; Cl68 -2.70 6.24 16.07; Cl69 1.36 8.58 14.25"}, "notes_on_the_results": {"doubts": ["By the surface after the step, Ru51–H67, Ru52–Si65, Ru52–H66 and Ru63–Si65 formed, and Si65–H66 and Si65–H67 parted too. The equation doesn't show that, and the energies include it.", "One of the potential's lowest adsorbed complexes reacted as DFT relaxed it, by this step or another, so there may be a way with no barrier, or a deeper well before the saddle."]}, "run_times": ["search for the step's paths with the learned potential PET-MAD and D3(BJ), 2 runs (69 atoms): 3,102 to 3,339 s each on 16 vCPUs (AMD EPYC, Intel Xeon).", "first guesses at the step's saddles with the learned potential PET-MAD and D3(BJ), 2 runs (69 atoms): 162 to 322 s each on 16 vCPUs (AMD EPYC, Intel Xeon).", "searches for saddles and their ends with a learned potential, and not DFT, 4 runs (69 atoms): 14 to 43 s each on one shared H100.", "relaxations with a learned potential, and not DFT, 3 runs (69 atoms): 32 to 48 s each on one shared H100.", "checks of the proposed structures with the learned potential PET-MAD and D3(BJ), 3 runs (69 atoms): 14 to 64 s each on 8 vCPUs (AMD EPYC).", "r²SCAN+rVV10 relaxation in our DFT code, with the learned potential PET-MAD choosing the steps, 6 runs (64 to 69 atoms): 105 to 541 s each on 16 vCPUs (AMD EPYC, Intel Xeon).", "r²SCAN+rVV10 single point in our DFT code, with a search for lower electronic states, 6 runs (64 to 69 atoms): 530 to 944 s each on 16 vCPUs (AMD EPYC, Intel Xeon).", "r²SCAN+rVV10 relaxation of a molecule in our DFT code, with the learned potential PET-MAD choosing the steps (5 atoms): 16 s on 8 vCPUs (AMD EPYC).", "r²SCAN+rVV10 single point of a molecule in our DFT code, with a search for lower electronic states (5 atoms): 19 s on 8 vCPUs (AMD EPYC).", "r²SCAN+rVV10 search for saddles and their ends in our DFT code, with the learned potential PET-MAD choosing the steps, 2 runs (69 atoms): 3,031 to 4,779 s each on 16 vCPUs (AMD EPYC).", "search for the lowest product with the learned potential PET-MAD and D3(BJ) (69 atoms): 266 s on 16 vCPUs (AMD EPYC).", "rev-vdW-DF2 single point of a molecule in our DFT code, with a search for lower electronic states (5 atoms): 14 s on 8 vCPUs (AMD EPYC).", "RPBE single point of a molecule in our DFT code, with a search for lower electronic states (5 atoms): 9 s on 8 vCPUs (AMD EPYC).", "rev-vdW-DF2 single point in our DFT code, with a search for lower electronic states, 2 runs (64 to 69 atoms): 333 to 334 s each on 16 vCPUs (AMD EPYC).", "RPBE single point in our DFT code, with a search for lower electronic states, 2 runs (64 to 69 atoms): 264 to 297 s each on 16 vCPUs (AMD EPYC).", "r²SCAN+rVV10 force constants by finite differences in our DFT code, 2 runs (64 to 69 atoms): 492 to 1,419 s each on 16 vCPUs (AMD EPYC, Intel Xeon).", "r²SCAN+rVV10 force constants by finite differences in our DFT code (5 atoms): 112 s on 8 vCPUs (AMD EPYC)."]}